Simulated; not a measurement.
{"formula": "La2AgAlS5", "space_group": "Cmc2_1", "property": "electronic permittivity and Born charges", "method": {"name": "HSE06 perturbation theory, with the ions held, on the structure from r²SCAN", "program": "dft", "known_error": "In our tests of HSE06 on 19 crystals without moments, the electronic permittivity was typically 2% from the measured one, and at worst 35% too low."}, "notes": ["The indices and the reflectance, at normal incidence, hold well below the gap and above the vibrations, and the polarisability is by Clausius and Mossotti's relation. A single permittivity is a mean over directions, and the single index and the reflectance follow from the mean electronic permittivity. The principal indices are listed lowest first, and the birefringence is their spread.", "Tensors have x along a and y in the plane of a and b, and a Born tensor is that of the atom at its site's listed position, with a row for each direction of the field. An element's sites are numbered in the structure's order.", "The structure's stability wasn't tested in HSE06.", "The remaining notes are on the crystal's structure and ground state.", "r²SCAN puts Cu's and Ag's filled d levels too high, so such a compound's gap is typically 0.6 to 1.1 eV too narrow, and can close."], "caution": "Some of these results are doubtful; see the notes after them.", "values": {"electronic_permittivity": 6.57, "refractive_index": 2.56, "principal_refractive_indices": [2.549, 2.556, 2.582], "birefringence": 0.033, "reflectance_below_the_gap": 0.192, "electronic_polarisability_Å3_per_formula_unit": 30.8, "electronic_permittivity_tensor": [[6.67, 0, 0], [0, 6.5, 0], [0, 0, 6.53]], "born_charges_e": [{"site": "Ag", "mean": 1.18, "tensor": [[1.4, 0, 0], [0, 0.96, -0.12], [0, -0.03, 1.18]]}, {"site": "La1", "mean": 4.22, "tensor": [[4.35, 0, 0], [0, 4.11, 0.28], [0, -0.14, 4.19]]}, {"site": "La2", "mean": 4.36, "tensor": [[4.77, 0, 0], [0, 4.11, 0.24], [0, 0.38, 4.21]]}, {"site": "Al", "mean": 2.77, "tensor": [[2.81, 0, 0], [0, 2.69, -0.02], [0, -0.1, 2.81]]}, {"site": "S1", "mean": -2.24, "tensor": [[-2.62, 0, 0], [0, -1.96, -0.13], [0, -0.14, -2.15]]}, {"site": "S2", "mean": -2.7, "tensor": [[-3.03, 0, 0], [0, -2.86, 0.35], [0, 0.67, -2.21]]}, {"site": "S3", "mean": -2.4, "tensor": [[-2.22, 0, 0], [0, -2.44, 0.16], [0, -0.12, -2.54]]}, {"site": "S4", "mean": -2.75, "tensor": [[-3.04, 0, 0], [0, -1.7, 0.07], [0, 0.04, -3.5]]}, {"site": "S5", "mean": -2.44, "tensor": [[-2.42, 0, 0], [0, -2.9, 0.13], [0, 0.02, -2.01]]}]}, "structure": {"cell": {"a": 3.964, "b": 17.473, "c": 11.483}, "sites": [["Ag", "4a", 0, 0.2247, 0], ["La", "4a", 0, 0.1217, 0.3403], ["La", "4a", 0, 0.1279, 0.7221], ["Al", "4a", 0, 0.4332, 0.5742], ["S", "4a", 0, 0.0417, 0.9756], ["S", "4a", 0, 0.293, 0.3481], ["S", "4a", 0, 0.3189, 0.6644], ["S", "4a", 0, 0.3673, 0.0259], ["S", "4a", 0, 0.4975, 0.7458]], "relaxed_in": "r²SCAN", "starting_structure": "a calculated one from the Alexandria database"}, "ground_state": {"method": "r²SCAN", "program": "dft", "energy_above_hull_meV_per_atom": 48, "magnetic_order": "none"}, "notes_on_the_results": {"notes": ["Those differ slightly, which adds to the error of any difference between the runs, and can by itself fail a check.", "The field's first k-mesh was too coarse, so HSE06's response is from a finer one."]}, "run_times": {"this_property": ["HSE06 single point (18 atoms, 10 k-points): 37 s on 16 vCPUs (Intel Xeon).", "HSE06 DFPT permittivity and Born charges with their ground state (18 atoms, 10 k-points): 13 min on 16 vCPUs (Intel Xeon).", "r²SCAN DFPT permittivity and Born charges with their ground state (18 atoms, 10 k-points): 85 s on 16 vCPUs (Intel Xeon).", "r²SCAN DFPT permittivity and Born charges with their ground state (18 atoms, 40 k-points, further k-points of its own for the field's response): 36 s on 16 vCPUs (Intel Xeon).", "HSE06 DFPT permittivity and Born charges with their ground state (18 atoms, 81 k-points, further k-points of its own for the field's response): 7.6 min on 32 vCPUs (Intel Xeon).", "Together these used 8.3 vCPU-hours."]}}